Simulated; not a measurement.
{"subject": "Diffusion of one Sn adatom at a B step (with a triangular microfacet) of Zn(0001)", "series": ["Adatoms at a B step (with a triangular microfacet) of Zn(0001), in which the adatom changes", "Sn adatoms at a B step (with a triangular microfacet) of metals' close-packed faces, in which the substrate's metal changes"], "substrate": "The cell has Zn₁₀₈ and one adatom, in 7.78 × 18.63 Å at 90°, and is 25.9 Å high. It was cut from the hcp crystal (a = 2.594 Å in r²SCAN+rVV10, and r²SCAN+rVV10's c/a of 1.881), with close-packed rows along x, and its lowest 54 atoms are held. The slab is the vicinal (1 0 -1 8) face, whose straight steps have no kinks and lie only four or five rows apart. The clean slab was relaxed in each semilocal method, also from one random shake, which found nothing lower by over 0.02 eV. No other reconstruction was tried, whatever the real face does.", "method": {"r²SCAN+rVV10": "Plane-wave PAW in the DFT code, with a cutoff of 450 eV (the middle of a smooth one), 4 × 2 k-points shifted off Γ, Gaussian smearing of 0.15 eV extrapolated to zero, and a dipole correction. Sites and saddles were run without spin, unless a test of each found a lower magnetic state. Each site and saddle is converged to 0.03 eV/Å on DFT's own forces, and each saddle's DFT curvature along its path is negative or nearly zero, unless a doubt says otherwise. Forces had an SCF tolerance of 1e-6 eV an atom, which is looser than the default. Each energy had the default, and the program's search for lower electronic states.", "PBEsol": "Converged in the same way at its own lattice constant (+0.1%), with a cutoff of 420 eV. Its points began at r²SCAN+rVV10's, and it had no search of its own for other sites or paths.", "RPBE": "Converged in the same way at its own lattice constant (+3.2%), with a cutoff of 420 eV. Its points began at r²SCAN+rVV10's, and it had no search of its own for other sites or paths.", "search": "The learned potential PET-MAD-S v1.6.0 and then PET-OMAD-S v1.0.0, corrected to this case's 34 r²SCAN+rVV10 points, proposed the structures. From 18 unlike places it found 2 sites and traced 2 paths between sites, and 1 exchange with one surface atom, of which DFT followed the lowest if it came within about 0.6 eV of the hops. Every energy here is DFT's, but which sites a saddle joins, and the stability of each point in other directions, rest on that corrected potential.", "left_out": "The energies have no zero-point or thermal part, and no spin–orbit coupling. The cell is neutral, and the surface has no defects but those named."}, "known_errors": ["Against 5 measured barriers along steps, r²SCAN+rVV10's median error is 35% (0.27 eV), and against 10 measured Ehrlich–Schwoebel barriers it is 0.15 eV (120% of their mean size), with 0.68 eV the worst. PBEsol's are 39% and 136%, and RPBE's 30% and 98%. Always guessing the median measured value would err by 18% and 0.05 eV (44%), so both miss our marks. It was noticed afterwards that one measured descent probably counts from a trap at the step's brink. Counted so, r²SCAN+rVV10's median error falls to 0.10 eV (85%), which still misses. Real steps have kinks, at which descent can be easier. On flat faces, mostly of metals, r²SCAN+rVV10's barriers have a median error of 26% against 87 measurements, which misses our mark of 20%.", "Against 26 measured adsorption energies of metal atoms, nearly all on metals, r²SCAN+rVV10's median error is 26% (0.53 eV; always guessing the measured median gives 15%), and it binds too strongly in 21. That misses our mark of 10%.", "A harder search from other starts, begun on another potential, was made for 7 random cases of this sort (1 slower one had not ended, and may do worse). It changed none of 27 barriers by over 0.03 eV, and 1 more had a value in only one of the searches. Rearranged structures are only met by chance, and it met one over 0.1 eV below the usual search's lowest in none of those cases.", "In 4 random cases at steps, one more layer with a finer k-mesh and more vacuum changed barriers by a mean of 0.02 eV (4% of their mean size) and at most 0.05 eV, and adsorption energies by a mean of 0.01 eV (1% or less of their mean size) and at most 0.01 eV. It changed one case's Ehrlich–Schwoebel barriers by more, from +0.09 to -0.06 eV by a hop, and from -0.07 to -0.16 by exchange. Wider terraces weren't tried. "], "meanings": "An adsorption energy is from the clean slab and the free atom, and is negative where the atom binds. The terrace's hop runs along the step, between the first and second rows behind the edge's own. A barrier for descending counts from the lowest site at the brink, or from the terrace's if the brink has none. An Ehrlich–Schwoebel barrier is the descent's saddle less that of the terrace's hop. In an exchange the adatom takes the place of an atom of the edge, and pushes it out to the step's foot. Exchange on the terrace and along the foot isn't covered, though on some (100) faces it is the terrace's easier move.", "energies_eV": {"barrier for hopping along the step's foot": {"r²SCAN+rVV10": 0.165, "PBEsol": 0.173, "RPBE": 0.169}, "barrier for descending by a hop": {"r²SCAN+rVV10": 0.764, "PBEsol": 0.77, "RPBE": 0.681}, "barrier for descending by exchange": {"r²SCAN+rVV10": 0.297, "PBEsol": 0.237, "RPBE": 0.319}, "adsorption energy at the step's foot": {"r²SCAN+rVV10": -3.487, "PBEsol": -3.623, "RPBE": -2.68}}, "not_found": ["r²SCAN+rVV10 has no barrier for hopping on the terrace, as its search found no stable site or no path for that."], "agreement_between_methods": ["The barrier for hopping along the step's foot spans 0.008 eV among these 3 methods, or 5% of their mean size.", "The adsorption energy at the step's foot spans 0.943 eV among these 3 methods, or 29% of their mean size.", "Of descent by a hop and descent by exchange, descent by exchange is lower in r²SCAN+rVV10, PBEsol and RPBE.", "They agree on the sign of each energy that more than one of them gives."], "rates_per_second": {"about": "At 25, 100, 250 and 400 °C, for crossing one copy of that saddle from the site that its barrier counts from, by transition-state theory with no tunnelling or recrossing. Every method takes r²SCAN+rVV10's prefactors, which treat the adatom alone, on a held slab, as a quantum harmonic oscillator. The prefactors haven't been checked against measurements, and an error of 0.1 eV in a barrier changes a rate 49-fold at 25 °C and 5.6-fold at 400 °C.", "hopping along the step's foot": {"prefactor": "1.4e12, 1.4e12, 1.4e12, 1.4e12 (from vibrations of 1.6, 2.8 and 3.3 THz at the site, and 3.0 and 3.6 THz across the saddle)", "note": "The barrier is under 3 kT from 400 °C in r²SCAN+rVV10, PBEsol and RPBE. The motion is then no longer by separate hops, and the rate is only a scale.", "r²SCAN+rVV10": "2.3e9, 8.3e9, 3.6e10, 8.2e10", "PBEsol": "1.7e9, 6.5e9, 3.0e10, 7.1e10", "RPBE": "2.0e9, 7.3e9, 3.3e10, 7.6e10", "fastest_over_slowest": "1.4, 1.3, 1.2, 1.1"}, "descending by a hop": {"prefactor": "2.5e12, 2.5e12, 2.5e12, 2.5e12 (from vibrations of 2.0, 2.8 and 3.7 THz at the site, and 2.2 and 4.0 THz across the saddle)", "r²SCAN+rVV10": "3.0e-1, 1.2e2, 1.1e5, 4.7e6", "PBEsol": "2.4e-1, 9.8e1, 9.4e4, 4.2e6", "RPBE": "7.6e0, 1.6e3, 6.8e5, 2.0e7", "fastest_over_slowest": "32, 16, 7.2, 4.6"}, "descending by exchange": {"prefactor": "1.4e12, 1.4e12, 1.4e12, 1.4e12 (assumed to be that for hopping along the step's foot, so these rates may be tenfold off or more)", "r²SCAN+rVV10": "1.3e7, 1.4e8, 1.9e9, 8.4e9", "PBEsol": "1.4e8, 8.8e8, 7.3e9, 2.4e10", "RPBE": "5.7e6, 6.9e7, 1.2e9, 5.7e9", "fastest_over_slowest": "24, 13, 6.2, 4.1"}}, "sites_and_saddles_in_r²SCAN+rVV10": {"site at the brink": {"nearest_neighbours_A": "1 Zn at 2.61, 2 Zn at 2.79, 2 Zn at 2.98", "distance_beyond_the_edge's_row_A": -0.42, "height_over_the_edge's_row_A": 1.8, "most_displaced_atom_of_the_slab": "Zn, by 1.12 Å, with its neighbours 2 Zn at 2.53, 1 Sn at 2.61, 1 Zn at 2.68, 2 Zn at 2.72 Å", "adatom's_Bader_charge_e": 0.08, "adatom's_Hirshfeld_moment_muB": 0.0, "change_in_the_work_function_eV": 0.08, "atoms_around_the_adatom_A": "Sn 0.00 0.00 0.00; Zn 0.00 2.00 -1.68; Zn -1.30 -1.41 -2.03; Zn 1.30 -1.41 -2.03; Zn 2.44 0.81 -1.52; Zn -2.44 0.81 -1.52; Zn 0.00 0.07 -4.11"}, "saddle of the descent by a hop": {"nearest_neighbours_A": "2 Zn at 2.59", "distance_beyond_the_edge's_row_A": 1.15, "height_over_the_edge's_row_A": 1.8, "most_displaced_atom_of_the_slab": "Zn, by 0.12 Å", "adatom's_Bader_charge_e": 0.2, "adatom's_Hirshfeld_moment_muB": 0.0, "change_in_the_work_function_eV": -0.02, "adatom's_rough_share_of_the_motion_along_the_path": 0.93, "atoms_around_the_adatom_A": "Sn 0.00 0.00 0.00; Zn -1.39 -0.60 -2.10; Zn 1.39 -0.60 -2.09; Zn 0.00 -2.80 -2.51; Zn 0.00 0.73 -3.96; Zn -3.89 -0.63 -2.09"}, "saddle of the descent by exchange": {"nearest_neighbours_A": "1 Zn at 2.69, 1 Zn at 2.78, 1 Zn at 2.81, 1 Zn at 2.82, 1 Zn at 2.84, 1 Zn at 3.14", "distance_beyond_the_edge's_row_A": 0.15, "height_over_the_edge's_row_A": 0.72, "most_displaced_atom_of_the_slab": "Zn, by 2.66 Å, with its neighbours 1 Zn at 2.48, 1 Zn at 2.49, 1 Zn at 2.58, 1 Zn at 2.61, 1 Sn at 2.78 Å", "adatom's_Bader_charge_e": 0.01, "adatom's_Hirshfeld_moment_muB": 0.0, "change_in_the_work_function_eV": -0.09, "adatom's_rough_share_of_the_motion_along_the_path": 0.56, "atoms_around_the_adatom_A": "Sn 0.00 0.00 0.00; Zn 2.58 -0.02 -0.78; Zn -1.66 2.17 -0.52; Zn -2.73 -0.07 -0.66; Zn -1.35 -2.17 -1.19; Zn 1.25 -2.21 -1.28; Zn 1.21 1.41 -2.53; Zn -0.05 -0.79 -3.24; Zn -1.37 1.41 -2.96; Zn -0.08 3.58 -2.05"}, "site at the step's foot": {"nearest_neighbours_A": "2 Zn at 2.74, 2 Zn at 2.84, 1 Zn at 2.94", "distance_beyond_the_edge's_row_A": 2.37, "height_over_the_edge's_row_A": 0.12, "most_displaced_atom_of_the_slab": "Zn, by 0.25 Å", "adatom's_Bader_charge_e": 0.11, "adatom's_Hirshfeld_moment_muB": 0.0, "change_in_the_work_function_eV": 0.0, "atoms_around_the_adatom_A": "Sn 0.00 0.00 0.00; Zn -1.32 -2.29 -0.72; Zn 1.33 -2.29 -0.72; Zn -1.32 1.34 -2.13; Zn 1.33 1.34 -2.12; Zn 0.01 -0.88 -2.81; Zn -2.59 -0.85 -2.55; Zn 2.61 -0.85 -2.56; Zn 0.01 3.48 -1.59"}, "saddle along the step's foot": {"nearest_neighbours_A": "1 Zn at 2.58, 1 Zn at 2.69, 2 Zn at 3.07", "distance_beyond_the_edge's_row_A": 2.36, "height_over_the_edge's_row_A": 0.13, "most_displaced_atom_of_the_slab": "Zn, by 0.24 Å", "adatom's_Bader_charge_e": 0.18, "adatom's_Hirshfeld_moment_muB": 0.0, "change_in_the_work_function_eV": -0.03, "adatom's_rough_share_of_the_motion_along_the_path": 0.83, "atoms_around_the_adatom_A": "Sn 0.00 0.00 0.00; Zn 0.00 -2.48 -0.70; Zn 0.00 1.41 -2.29; Zn 1.31 -0.87 -2.64; Zn -1.31 -0.87 -2.64; Zn 2.59 -2.23 -0.72; Zn -2.59 -2.23 -0.72; Zn 2.60 1.32 -2.11; Zn -2.60 1.32 -2.11; Zn 1.31 3.47 -1.59; Zn -1.31 3.47 -1.59"}}, "clean_surface": {"work_function_eV": {"r²SCAN+rVV10": 4.28, "PBEsol": 4.26, "RPBE": 3.95}}, "free_atom": {"moment_muB": {"r²SCAN+rVV10": 2.0, "PBEsol": 2.0, "RPBE": 2.0}, "has_fractional_occupations_in": ["PBEsol"]}, "run_times": ["r²SCAN+rVV10 relaxation of a bulk metal in the DFT code (2 atoms): 10 s on 8 vCPUs (AMD EPYC).", "r²SCAN+rVV10 relaxation of a clean slab (108 atoms): 412 s on 16 vCPUs (AMD EPYC).", "search for sites and paths on the learned potential PET-MAD-S v1.6.0 (109 atoms): 391 s on 8 vCPUs (Intel Xeon).", "r²SCAN+rVV10 single points that steer the search in the DFT code, 5 runs (109 atoms): 11 to 21 s each on one H100.", "search for sites and paths on the learned potential PET-OMAD-S v1.0.0, corrected to the DFT points so far, 6 runs (109 atoms): 140 to 460 s each on 8 vCPUs (AMD EPYC, Intel Xeon).", "r²SCAN+rVV10 points that settle a minimum, and its search for lower states, in the DFT code, 4 runs (109 atoms): 28 to 35 s each on one H100.", "r²SCAN+rVV10 points that settle a saddle, and its search for lower states, in the DFT code, 4 runs (109 atoms): 36 to 46 s each on one H100.", "r²SCAN+rVV10 single point of a clean slab, with the search for lower states, in the DFT code (108 atoms): 334 s on 16 vCPUs (AMD EPYC).", "r²SCAN+rVV10 states of a free atom in the DFT code (1 atoms): 148 s on 8 vCPUs (AMD EPYC).", "r²SCAN+rVV10 single points for the adatom's vibrations in the DFT code, 4 runs (109 atoms): 25 to 38 s each on one H100.", "PBEsol relaxation of a bulk metal in the DFT code (2 atoms): 8 s on 8 vCPUs (AMD EPYC).", "PBEsol relaxation of a clean slab, 2 runs (108 atoms): 30 to 215 s each on 16 vCPUs (AMD EPYC).", "PBEsol single point of a clean slab, with the search for lower states, in the DFT code (108 atoms): 244 s on 16 vCPUs (AMD EPYC).", "PBEsol states of a free atom in the DFT code (1 atoms): 70 s on 8 vCPUs (AMD EPYC).", "PBEsol points that settle a minimum, and its search for lower states, in the DFT code, 2 runs (109 atoms): 24 to 30 s each on one H100.", "PBEsol points that settle a saddle, and its search for lower states, in the DFT code, 3 runs (109 atoms): 27 to 35 s each on one H100.", "RPBE relaxation of a bulk metal in the DFT code (2 atoms): 8 s on 8 vCPUs (AMD EPYC).", "RPBE relaxation of a clean slab, 2 runs (108 atoms): 67 to 287 s each on 16 vCPUs (AMD EPYC).", "RPBE single point of a clean slab, with the search for lower states, in the DFT code (108 atoms): 259 s on 16 vCPUs (AMD EPYC).", "RPBE states of a free atom in the DFT code (1 atoms): 39 s on 8 vCPUs (AMD EPYC).", "RPBE points that settle a minimum, and its search for lower states, in the DFT code, 2 runs (109 atoms): 30 to 42 s each on one H100.", "RPBE points that settle a saddle, and its search for lower states, in the DFT code, 3 runs (109 atoms): 33 to 57 s each on one H100."]}